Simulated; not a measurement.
{"formula": "Li2AuNpO6", "space_group": "C2/m", "property": "orbital make-up of the electronic states", "method": {"name": "r²SCAN, with Löwdin's projections of the states", "program": "our DFT code", "known_error": "In our tests on 61 crystals, our DFT code and VASP agreed within 0.05 eV on a centre and 1 point on a share nine times in ten, but another choice of orbitals often changes a share by 10 to 60% of itself, and typically moves a centre by 0.1 eV, or by 0.3 for an early metal's d and 0.7 for a metal's p."}, "notes": ["Our DFT code projects the states on free atoms' orbitals, made orthogonal by Löwdin's method, and our own script averages over energy, so counts and shares are approximate.", "A shell's centre is the mean energy of the middle 80% of its filled states, over all its element's atoms, and its marks are the means around their 10% and 90% points. Its count includes its share of the bonds, so a formally empty shell has one too.", "What a shell has below the lowest energy that is counted, as in the 2s bands of N, O and F, is left out, so its count can be short.", "Energies are from the valence-band top, and states are counted down to −12 eV. A shell may have gaps between its marks, so its centre is a mean and needn't be a level. Weight in a distant band can pull a mark far out, and the centre too.", "In reality the 5f states of Np are much changed by spin–orbit coupling and by correlation, which are left out, so their figures are only a rough guide.", "The shares of the highest filled and the lowest empty state are means over any states that are degenerate with them. Those within 0.3 eV can differ, since a flatter band nearby can outweigh that state.", "The rest of the states lies in shells that aren't named, such as most elements' outer s, or in no orbital, as between the atoms. Most metals' empty p shells aren't projected on, so their neighbours' counts and shares take in part of that weight.", "The d shell of Np is wide enough to take in part of the neighbours' states, so its weight in the filled states can be too high.", "These states are calculated without spin–orbit coupling, which would split Au 5d.", "The remaining notes are on the crystal's structure and ground state.", "Where empty 5f levels set the gap, that in r²SCAN can be far narrower than a hybrid functional's, and we haven't tested it against measurement.", "With spin–orbit coupling a gap in r²SCAN is usually too narrow, so it needn't be nearer the real one than the gap without."], "structure": {"cell": {"a": 10.044, "b": 5.486, "c": 4.953, "beta": 112.61}, "sites": [["Li", "4i", 0.2593, 0, 0.8696], ["Au", "2a", 0, 0, 0], ["Np", "2d", 0, 0.5, 0.5], ["O", "4i", 0.332, 0, 0.5552], ["O", "8j", 0.0979, 0.2411, 0.8418]], "relaxed_in": "r²SCAN", "starting_structure": "a calculated one from the Alexandria database"}, "values": {"filled_shells": {"Au 5d": {"electrons_per_atom": 8.7, "centre_eV": -3.81, "lower_mark_eV": -6.0, "upper_mark_eV": -0.8}, "Np 6d": {"electrons_per_atom": 1.7, "centre_eV": -3.97, "lower_mark_eV": -5.8, "upper_mark_eV": -2.1}, "Np 5f": {"electrons_per_atom": 3.5, "centre_eV": -2.55, "lower_mark_eV": -4.0, "upper_mark_eV": -1.0}, "O 2p": {"electrons_per_atom": 4.6, "centre_eV": -2.77, "lower_mark_eV": -5.2, "upper_mark_eV": -0.7}}, "shares_within_0.3_eV_of_the_valence_band_top_percent": {"O 2p": 69, "Au 5d": 21, "Np 5f": 6, "the rest": 4}, "shares_within_0.3_eV_of_the_conduction_band_bottom_percent": {"Np 5f": 96, "O 2p": 2, "Au 5d": 2, "the rest": 1}, "shares_of_the_highest_filled_state_percent": {"O 2p": 72, "Au 5d": 17, "Np 5f": 7, "the rest": 5}, "shares_of_the_lowest_empty_state_percent": {"Np 5f": 83, "Au 5d": 11, "O 2p": 3, "the rest": 3}}, "ground_state": {"method": "r²SCAN", "program": "our DFT code", "energy_above_hull_meV_per_atom": 28, "magnetic_order": "none"}, "run_times": {"this_property": ["Our DFT code, r²SCAN single point with density of states (10 atoms, 7×7×7 k-mesh, 12×12×12 k-mesh for the density of states): 60 s on 16 vCPUs (Intel Xeon)."]}}